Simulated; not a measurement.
{"formula": "Sr2CoSbO6", "space_group": "C2/m", "property": "electronic permittivity and Born charges", "method": {"name": "HSE06 perturbation theory, with the ions held, on the structure from r²SCAN+U (U = 2.3 eV on Co), in its magnetic order", "program": "dft", "known_error": "In our tests of HSE06 on 15 magnetic insulators, beside four in which it gave no value or didn't finish, the electronic permittivity was typically 6% from the measured one, and no crystal's mean error was much over 10%, except in two compounds of Eu, whose values were 20 and 51% too high."}, "notes": ["The indices and the reflectance, at normal incidence, hold well below the gap and above the vibrations, and the polarisability is by Clausius and Mossotti's relation. A single permittivity is a mean over directions, and the single index and the reflectance follow from the mean electronic permittivity. The principal indices are listed lowest first, and the birefringence is their spread.", "Tensors have x along a and y in the plane of a and b, and a Born tensor is that of the atom at its site's listed position, with a row for each direction of the field. An element's sites are numbered in the structure's order.", "The structure's stability wasn't tested in HSE06.", "The values leave out spin–orbit coupling.", "The remaining notes are on the crystal's structure and ground state.", "In our tests on oxides, the gap in r²SCAN with a U missed measured ones by 0.5 eV on average, and was about as often too wide as too narrow.", "r²SCAN+U can choose the wrong magnetic order, or give one to a crystal that really has none."], "structure": {"cell": {"a": 9.544, "b": 5.648, "c": 5.687, "beta": 126.13}, "sites": [["Sr", "4i", 0.2497, 0, 0.7481], ["Co", "2a", 0, 0, 0], ["Sb", "2d", 0, 0.5, 0.5], ["O", "4i", 0.2435, 0, 0.1934], ["O", "8j", 0.0271, 0.2548, 0.2837]], "relaxed_in": "r²SCAN+U (U = 2.3 eV on Co)", "starting_structure": "a calculated one from the Materials Project"}, "values": {"electronic_permittivity": 4.58, "refractive_index": 2.14, "principal_refractive_indices": [2.073, 2.086, 2.259], "birefringence": 0.186, "reflectance_below_the_gap": 0.132, "electronic_polarisability_Å3_per_formula_unit": 16.1, "electronic_permittivity_tensor": [[4.89, 0, 0.34], [0, 4.3, 0], [0.34, 0, 4.57]], "born_charges_e": [{"site": "Sr", "mean": 2.54, "tensor": [[2.57, 0, -0.06], [0, 2.52, 0], [-0.04, 0, 2.52]]}, {"site": "Co", "mean": 4.25, "tensor": [[4.86, 0, 0.29], [0, 3.73, 0], [0.89, 0, 4.17]]}, {"site": "Sb", "mean": 5.64, "tensor": [[6.03, 0, 1.04], [0, 5.23, 0], [0.15, 0, 5.65]]}, {"site": "O1", "mean": -2.69, "tensor": [[-3.66, 0, -1.16], [0, -1.76, 0], [-1.24, 0, -2.66]]}, {"site": "O2", "mean": -2.4, "tensor": [[-2.17, 0.44, 0.28], [0.49, -2.62, -0.66], [0.38, -0.67, -2.39]]}]}, "ground_state": {"method": "r²SCAN+U", "program": "dft", "energy_above_hull_meV_per_atom": 5, "magnetic_order": "antiferromagnetic", "kind_of_order_is_decided_in_this_method": false}, "run_times": {"this_property": ["HSE06 single point (20 atoms, 24 k-points, spin-polarised): 2.8 min on 16 vCPUs (AMD EPYC).", "HSE06 DFPT permittivity and Born charges with their ground state (20 atoms, 24 k-points, further k-points of its own for the field's response, spin-polarised): 2.3 min on 32 vCPUs (AMD EPYC).", "Together these used 2.0 vCPU-hours."]}}